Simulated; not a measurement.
{"material": "amorphous SiO₂/largely crystalline HfO₂ with an oxide layer of 75% Ge and 25% Th", "family": "dipole layers between amorphous silica and largely crystalline hafnia", "design": {"dopant": "Ge", "codopant": "Th", "share": 25}, "added_cations_1e14_per_cm2": {"Ge": 5.44, "Th": 1.81}, "method": "Learned potentials made this structure. NEP89 quenched the two films, and PET-MAD relaxed them, and then, with every mass set to 25 u, melted the middle of the stack at 5000 K, held it at 3200 K for 4.5 ps, cooled it to 1400 K in 9 ps and then to 100 K, and relaxed it. r²SCAN at 500 eV (PAW, Γ point, dipole correction) then relaxed it for up to 12 steps, towards 0.12 eV/Å. Atoms tagged 0 stayed where the potentials put them, and those tagged 2 moved as one body. The undoped stacks' and crystalline oxides' values were calculated beforehand in the DFT code, with the same PAW files. A threshold shift is the vacuum step of a blank, which is the same stack with a layer of HfO₂, less this stack's.", "check_against_measurements": "This method missed its check: for six elements, differences between mean shifts were 0.32 V off, where 0.25 was allowed and predicting no change gives 0.44. That supports a large change's direction, and not its size. The other quantities are unchecked. No measured shift was compared for Ge. No measured shift was compared for Th.", "limits": "There is no silicon channel, gate metal or fixed charge, and the layer was put at the interface by hand. The potentials have no explicit long-range electrostatics. PET-MAD's energies favour large dipoles more than r²SCAN's do, so it probably exaggerates differences between layers. The slab's free faces can set its gap. The melt's height is fixed by an assumed volume for each oxide, which the added thickness mostly repeats.", "note": "This is one small glass. Its step scatters from glass to glass by 0.6 to 1.2 V, depending on the layer, so only the mean of many is a prediction. A state's shares are as the DFT code divides it among the atoms, and another division would give other shares.", "zero_of_the_shifts": "The blank only adds HfO₂ to HfO₂, which should shift nothing, yet its vacuum step lies 0.26 ± 0.05 V from that of the stack with no layer, for an unknown cause. So the zero of these shifts is unsure by about that much, and those from the blank were mostly more negative than the measured ones. This layer's mean shift is negative from the blank and positive from the stack with no layer, so the calculation doesn't show which way it moves a threshold.", "threshold_shift_of_all_cells_V": {"mean": -0.106, "standard_error": 0.07, "cells": 124, "mean_from_the_stack_with_no_layer": 0.166}, "r2SCAN": {"vacuum_step_hafnia_less_silica_eV": -0.916, "slab_gap_eV": 3.961, "highest_filled_state_shares": {"O": 0.94, "Si": 0.01, "Hf": 0.03, "Ge": 0.0, "Th": 0.02}, "lowest_empty_state_shares": {"O": 0.61, "Si": 0.04, "Hf": 0.07, "Ge": 0.25, "Th": 0.03}, "threshold_shift_V": -0.512, "largest_force_left_eV_per_angstrom": 0.095, "dopants": {"Ge": {"effective_coordination_number": 4.1, "oxygen_bond_angstrom": 1.772, "share_of_its_oxygens_on_Si": 0.19, "share_of_its_oxygens_on_Hf": 0.52}, "Th": {"effective_coordination_number": 5.59, "oxygen_bond_angstrom": 2.323, "share_of_its_oxygens_on_Si": 0.09, "share_of_its_oxygens_on_Hf": 0.73}}, "Si_O_Si_bridges": 45, "oxygens_on_one_Si": 6, "O_O_bonds": 0}, "structure_from_the_learned_potentials": {"cell_angstrom": [10.5, 10.5, 29.0], "elements": "O Si Si Si O O O Si O O O Si Si O Si O Si Si Si O Si O O Si O O O Si Si O O O O O Si O O Si O O Si O O O O Si O O Si O O O O Si O Si O O O Si Si O O Si O O O O O O O O O O O O O O O Hf O O O Hf O O O Hf O O Hf O Hf O O O O Hf O O O Hf O O Hf O O Hf Hf Hf O O O Hf O Hf O O O O O Hf Hf Hf Hf O O O Hf Hf O O Hf O O O Hf Hf Hf O Hf O O O O O Ge Th O Ge O O O O O O O O Ge Ge O Th Ge O O O O Ge", "tags": "001111000001101110010001101001100011101001111100110101001111100011011110122121111112121212212111211222211221211221212212121221111222122211212221111111111111111111111111", "positions_angstrom": [[3.377, 3.662, 5.766], [4.443, 4.417, 6.75], [6.862, 6.226, 8.972], [3.906, 1.705, 11.465], [7.899, 5.721, 12.574], [1.404, 6.503, 11.776], [4.053, 10.207, 8.215], [3.452, 9.07, 7.212], [10.32, 10.194, 5.58], [0.429, 7.787, 6.863], [9.6, 4.135, 7.078], [1.797, 10.408, 12.731], [5.276, 0.082, 9.269], [0.727, 4.237, 5.123], [4.202, 3.812, 13.598], [4.563, 0.503, 10.664], [0.545, 7.829, 11.255], [1.226, 7.245, 8.212], [0.24, 4.218, 8.196], [2.987, 4.624, 12.907], [5.361, 7.169, 6.695], [0.87, 9.965, 8.035], [9.397, 2.346, 5.089], [8.004, 7.1, 11.727], [0.667, 1.45, 9.854], [4.699, 8.564, 6.308], [7.733, 1.252, 11.273], [9.644, 3.925, 5.491], [10.428, 0.563, 8.71], [1.041, 9.298, 11.772], [9.006, 0.026, 9.318], [4.219, 6.012, 6.628], [7.773, 5.666, 7.722], [6.551, 6.678, 5.703], [0.295, 2.832, 10.655], [4.251, 3.08, 10.695], [10.02, 3.736, 9.546], [0.819, 9.331, 6.535], [4.521, 2.182, 13.003], [2.749, 7.837, 8.05], [1.814, 3.294, 5.969], [7.755, 6.85, 10.144], [9.912, 2.532, 11.945], [7.719, 3.218, 13.169], [7.447, 4.054, 17.772], [2.285, 5.164, 11.528], [6.019, 4.172, 6.358], [0.948, 5.666, 8.308], [7.54, 0.44, 9.873], [6.417, 1.253, 8.899], [9.992, 1.498, 7.457], [9.519, 7.671, 11.803], [1.41, 1.772, 5.559], [4.47, 4.413, 9.773], [2.364, 9.515, 6.084], [7.235, 5.285, 6.213], [3.072, 6.828, 18.078], [2.449, 1.147, 11.832], [0.635, 7.803, 9.635], [8.522, 1.934, 12.557], [7.177, 4.681, 13.576], [4.112, 3.984, 8.275], [5.928, 7.349, 8.223], [10.37, 1.303, 5.875], [5.95, 5.073, 9.705], [8.798, 0.888, 13.731], [1.483, 3.366, 7.567], [9.444, 6.418, 16.189], [6.516, 9.62, 9.835], [7.313, 5.246, 15.124], [3.434, 5.49, 10.422], [8.346, 4.826, 5.096], [3.795, 9.666, 18.863], [3.472, 5.291, 22.093], [10.471, 0.04, 22.09], [4.968, 8.315, 14.873], [6.97, 7.818, 21.903], [7.223, 6.974, 17.636], [9.103, 3.891, 19.558], [3.376, 7.943, 19.806], [5.221, 7.061, 20.138], [3.677, 3.456, 15.071], [4.878, 5.634, 16.262], [10.472, 3.817, 23.479], [5.35, 3.743, 19.516], [8.72, 2.523, 23.85], [10.48, 8.754, 14.911], [1.721, 1.154, 22.373], [6.845, 8.079, 12.338], [5.22, 7.776, 23.858], [3.472, 3.815, 23.476], [7.643, 8.207, 14.951], [5.223, 1.152, 22.373], [6.162, 2.258, 15.297], [1.786, 6.577, 20.278], [1.815, 3.838, 20.208], [3.47, 2.564, 21.89], [8.382, 0.183, 18.526], [4.12, 1.557, 17.995], [1.725, 4.963, 23.91], [3.471, 0.037, 22.087], [8.721, 6.409, 22.39], [1.72, 2.523, 23.844], [0.981, 0.727, 13.838], [1.793, 5.174, 18.726], [8.722, 10.22, 23.907], [10.472, 5.293, 22.097], [7.089, 7.678, 19.543], [10.47, 9.072, 23.486], [9.976, 0.14, 15.156], [5.043, 1.224, 20.338], [5.221, 2.522, 23.845], [10.464, 2.568, 21.892], [0.708, 7.612, 16.255], [5.222, 4.962, 23.908], [10.393, 7.776, 19.708], [10.462, 7.82, 21.904], [8.718, 7.777, 23.865], [1.965, 1.304, 19.961], [6.97, 2.566, 21.89], [1.567, 9.043, 19.874], [8.721, 1.156, 22.376], [7.251, 3.049, 19.748], [5.223, 6.404, 22.386], [6.973, 3.815, 23.478], [8.608, 1.484, 20.266], [8.632, 0.085, 16.621], [4.061, 0.384, 15.418], [1.657, 10.328, 18.265], [3.471, 9.071, 23.482], [6.973, 5.291, 22.095], [1.722, 10.218, 23.904], [0.103, 2.494, 19.799], [5.22, 10.218, 23.905], [1.718, 7.776, 23.857], [8.723, 4.964, 23.911], [9.344, 4.63, 17.46], [3.543, 2.714, 19.742], [6.971, 9.07, 23.484], [1.713, 5.466, 16.426], [1.721, 6.406, 22.387], [6.972, 0.038, 22.09], [3.469, 7.816, 21.902], [8.656, 6.616, 20.282], [6.457, 9.597, 18.831], [0.942, 1.002, 16.478], [5.3, 1.08, 14.441], [5.387, 3.527, 16.985], [5.553, 4.629, 13.346], [3.334, 6.288, 16.35], [6.17, 10.429, 13.474], [2.628, 7.381, 15.157], [10.361, 0.784, 18.731], [1.509, 3.82, 11.052], [2.964, 9.512, 13.418], [8.756, 8.994, 19.577], [3.164, 3.846, 17.939], [9.931, 3.674, 15.803], [5.191, 0.351, 18.807], [3.393, 9.189, 15.097], [0.251, 8.744, 17.822], [1.476, 3.017, 15.904], [6.347, 8.73, 13.884], [6.76, 1.565, 18.388], [2.344, 9.262, 16.556], [0.548, 3.548, 18.033], [0.035, 6.156, 18.411], [7.733, 6.797, 15.965]]}, "structure_after_r2SCAN": {"cell_angstrom": [10.5, 10.5, 29.0], "elements": "O Si Si Si O O O Si O O O Si Si O Si O Si Si Si O Si O O Si O O O Si Si O O O O O Si O O Si O O Si O O O O Si O O Si O O O O Si O Si O O O Si Si O O Si O O O O O O O O O O O O O O O Hf O O O Hf O O O Hf O O Hf O Hf O O O O Hf O O O Hf O O Hf O O Hf Hf Hf O O O Hf O Hf O O O O O Hf Hf Hf Hf O O O Hf Hf O O Hf O O O Hf Hf Hf O Hf O O O O O Ge Th O Ge O O O O O O O O Ge Ge O Th Ge O O O O Ge", "tags": "001111000001101110010001101001100011101001111100110101001111100011011110122121111112121212212111211222211221211221212212121221111222122211212221111111111111111111111111", "positions_angstrom": [[3.377, 3.662, 5.766], [4.443, 4.417, 6.75], [6.871, 6.224, 8.961], [3.981, 1.63, 11.392], [8.028, 5.501, 12.401], [1.476, 6.468, 11.796], [4.053, 10.207, 8.215], [3.452, 9.07, 7.212], [10.32, 10.194, 5.58], [0.429, 7.787, 6.863], [9.6, 4.135, 7.078], [1.89, 10.329, 12.642], [5.321, 0.018, 9.225], [0.727, 4.237, 5.123], [4.332, 3.685, 13.5], [4.652, 0.418, 10.637], [0.587, 7.771, 11.262], [1.226, 7.245, 8.212], [0.24, 4.218, 8.196], [3.079, 4.513, 12.889], [5.361, 7.169, 6.695], [0.87, 9.965, 8.035], [9.397, 2.346, 5.089], [8.088, 6.946, 11.669], [0.689, 1.446, 9.828], [4.699, 8.564, 6.308], [7.778, 1.124, 11.221], [9.644, 3.925, 5.491], [10.428, 0.563, 8.71], [1.026, 9.272, 11.73], [9.033, -0.048, 9.267], [4.219, 6.012, 6.628], [7.773, 5.666, 7.722], [6.551, 6.678, 5.703], [0.32, 2.813, 10.647], [4.305, 3.016, 10.636], [10.038, 3.73, 9.554], [0.819, 9.331, 6.535], [4.633, 2.055, 12.899], [2.749, 7.837, 8.05], [1.814, 3.294, 5.969], [7.844, 6.81, 10.078], [9.962, 2.434, 11.926], [7.774, 3.0, 13.11], [7.71, 3.811, 17.604], [2.338, 5.117, 11.55], [6.019, 4.172, 6.358], [0.948, 5.666, 8.308], [7.57, 0.35, 9.817], [6.457, 1.183, 8.854], [9.992, 1.498, 7.457], [9.576, 7.558, 11.812], [1.41, 1.772, 5.559], [4.508, 4.384, 9.768], [2.364, 9.515, 6.084], [7.235, 5.285, 6.213], [3.267, 6.572, 17.828], [2.52, 1.074, 11.74], [0.652, 7.772, 9.643], [8.602, 1.741, 12.507], [7.29, 4.495, 13.425], [4.112, 3.984, 8.275], [5.928, 7.349, 8.223], [10.37, 1.303, 5.875], [5.976, 5.061, 9.7], [8.936, 0.636, 13.601], [1.483, 3.366, 7.567], [9.634, 6.14, 15.962], [6.551, 9.532, 9.757], [7.461, 5.035, 14.961], [3.473, 5.442, 10.435], [8.346, 4.826, 5.096], [4.068, 9.375, 18.657], [3.762, 4.976, 21.888], [10.761, -0.275, 21.884], [5.082, 8.148, 14.771], [7.261, 7.504, 21.697], [7.463, 6.722, 17.481], [9.403, 3.583, 19.34], [3.65, 7.639, 19.582], [5.484, 6.749, 19.941], [3.876, 3.258, 14.966], [5.082, 5.429, 16.022], [10.762, 3.502, 23.273], [5.644, 3.453, 19.375], [9.01, 2.209, 23.645], [10.669, 8.52, 14.769], [2.012, 0.839, 22.167], [6.884, 7.852, 12.275], [5.511, 7.461, 23.653], [3.762, 3.501, 23.27], [7.787, 7.996, 14.837], [5.514, 0.838, 22.167], [6.313, 2.003, 15.199], [2.071, 6.254, 20.063], [2.076, 3.533, 20.003], [3.76, 2.25, 21.684], [8.638, -0.122, 18.413], [4.436, 1.307, 17.791], [2.016, 4.649, 23.704], [3.762, -0.277, 21.881], [9.012, 6.094, 22.184], [2.011, 2.208, 23.638], [1.137, 0.68, 13.778], [2.059, 4.866, 18.502], [9.012, 9.905, 23.701], [10.763, 4.978, 21.892], [7.357, 7.391, 19.4], [10.761, 8.758, 23.28], [10.12, -0.123, 15.041], [5.312, 0.912, 20.143], [5.512, 2.207, 23.639], [10.754, 2.254, 21.686], [0.893, 7.326, 16.088], [5.512, 4.648, 23.703], [10.66, 7.456, 19.509], [10.753, 7.505, 21.698], [9.009, 7.462, 23.659], [2.253, 1.003, 19.741], [7.26, 2.252, 21.685], [1.84, 8.718, 19.682], [9.011, 0.842, 22.17], [7.54, 2.757, 19.563], [5.514, 6.09, 22.181], [7.263, 3.501, 23.272], [8.889, 1.2, 20.088], [8.821, -0.202, 16.495], [4.067, 0.216, 15.202], [1.877, 10.022, 18.1], [3.762, 8.757, 23.276], [7.264, 4.977, 21.889], [2.013, 9.904, 23.698], [0.395, 2.204, 19.592], [5.511, 9.904, 23.699], [2.009, 7.462, 23.651], [9.014, 4.65, 23.705], [9.602, 4.336, 17.256], [3.83, 2.421, 19.551], [7.262, 8.756, 23.279], [1.943, 5.141, 16.195], [2.012, 6.091, 22.181], [7.263, -0.276, 21.884], [3.76, 7.502, 21.696], [8.934, 6.289, 20.069], [6.728, 9.304, 18.686], [1.106, 0.682, 16.346], [5.384, 0.895, 14.333], [5.642, 3.354, 16.856], [5.668, 4.492, 13.168], [3.516, 6.034, 16.096], [6.283, 10.247, 13.385], [2.763, 7.128, 14.92], [10.616, 0.466, 18.6], [1.528, 3.794, 11.076], [3.033, 9.344, 13.242], [9.02, 8.692, 19.463], [3.499, 3.611, 17.805], [10.107, 3.352, 15.595], [5.46, 0.061, 18.603], [3.494, 8.97, 14.908], [0.44, 8.452, 17.658], [1.648, 2.66, 15.642], [6.472, 8.556, 13.813], [7.054, 1.281, 18.228], [2.531, 8.968, 16.398], [0.834, 3.244, 17.793], [0.302, 5.876, 18.157], [7.925, 6.557, 15.81]]}, "run_times": ["melt and quench of 2 cells with the learned potential PET-MAD, 64 runs (168 atoms): 2,076 to 5,942 s each on 4 vCPUs (AMD EPYC, Intel Xeon).", "r²SCAN relaxation, 127 runs (168 atoms): 163 to 1,431 s each on 16 vCPUs (AMD EPYC, Intel Xeon).", "HSE06 single point, 4 runs (168 atoms): 518 to 877 s each on 16 vCPUs (AMD EPYC, Intel Xeon)."]}